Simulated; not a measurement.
{"formula": "PbSn3Br8", "space_group": "R-3m", "property": "relaxed structure and formation energy", "method": {"name": "r²SCAN+rVV10", "program": "dft", "known_error": "On layered crystals in our tests, it missed measured formation enthalpies by 0.08 eV per atom and volumes by 1.9% on average. Its competing phases and elements may have used any of our builds. Put on one zero, their energies agreed within 0.13 meV per atom in nine of ten, but about one magnetic run in fifty ended in another state."}, "notes": ["A learned potential took the relaxation's first steps, and DFT finished it. No distortion of lower symmetry was looked for, except any that an order of spins or orbitals brings, so the crystal may be unstable against one.", "The values with spin–orbit coupling rest on a further run, with no atom moved. All the others leave it out. In our tests on four compounds of Pb, formation energies lay 0.12 eV per atom below measured enthalpies on average without the coupling, and 0.03 below with it.", "The hull is built from a list of measured and predicted phases of these elements, in the same method. Most of those were relaxed by a learned potential and then loosely by DFT, which in a few left the potential's cell as it was.", "Without spin–orbit coupling, which lowers free atoms of Tl, Pb, Bi and Po, the cohesive energy is too high.", "A label such as Br1 counts that element's sites, in the structure's order.", "The formation energy is relative to fcc Pb, grey Sn and solid Br₂.", "Our list of phases has no other structure of this formula, so none was compared.", "Without spin–orbit coupling, the gap in r²SCAN+rVV10 of a halide of Tl or Pb is typically about 10% too narrow.", "With spin–orbit coupling a gap in r²SCAN+rVV10 is usually too narrow, so it needn't be nearer the real one than the gap without."], "values": {"formation_energy_eV_per_atom": -0.838, "energy_above_hull_meV_per_atom": 50, "cohesive_energy_eV_per_atom": 2.95, "band_gap_eV": 2.23, "gap_is_direct": false, "least_direct_gap_eV": 2.33, "density_g_per_cm3": 4.86, "volume_Å3_per_atom": 34.21, "magnetic_order": "none", "formation_energy_with_spin_orbit_eV_per_atom": -0.806, "band_gap_with_spin_orbit_eV": 2.07, "least_direct_gap_with_spin_orbit_eV": 2.16, "dimensions_of_bonding": 2, "is_polar": false, "nearest_neighbours_Å": {"Sn–Br": 2.99, "Pb–Br": 3.04}, "neighbours": {"Pb": "6 Br at 3.04 Å [PbBr₆ octahedron]", "Sn": "6 Br (4 at 2.99 and 2 at 3.00 Å) [SnBr₆ octahedron]", "Br1": "3 Sn at 3.00 Å", "Br2": "2 Sn at 2.99 Å and 1 Pb at 3.04 Å"}, "lowest_mixture_of_other_formulas": [{"formula": "SnBr2", "space_group": "Pnma", "share_of_atoms": 0.75, "formation_energy_eV_per_atom": -0.832, "structure_is_from": "the Materials Project"}, {"formula": "PbBr2", "space_group": "Pnma", "share_of_atoms": 0.25, "formation_energy_eV_per_atom": -1.055, "structure_is_from": "the Materials Project"}], "energy_above_that_mixture_meV_per_atom": 50}, "structure": {"cell": {"a": 8.688, "c": 18.84}, "sites": [["Pb", "3a", 0, 0, 0], ["Sn", "9e", 0.5, 0, 0], ["Br", "6c", 0, 0, 0.2457], ["Br", "18h", 0.1645, 0.8355, 0.5786]], "relaxed_in": "r²SCAN+rVV10", "before_relaxation": {"source": "a calculated one from the Alexandria database", "space_group": "R-3m", "cell": {"a": 8.846, "c": 20.62}, "sites": [["Pb", "3a", 0, 0, 0], ["Sn", "9e", 0.5, 0, 0], ["Br", "6c", 0, 0, 0.2538], ["Br", "18h", 0.1644, 0.8356, 0.5863]]}}, "notes_on_the_results": {"notes": ["Through its 6 Br, Pb shares edges with 6 Sn. Through its 6 Br, Sn shares edges with 2 Pb and 4 Sn.", "The strongest bonds, judged by their lengths, form layers, and the shortest contact between those is Br–Br at 3.86 Å.", "No moments survive from a start with parallel spins.", "The band gap is indirect, from the zone-boundary point k = (0, 0.5, 1) to the zone-boundary point k = (0, 0, 1.5). The least direct gap lies at the zone-boundary point k = (0, 0, 1.5). Here k is in the reciprocal axes of the conventional cell."]}, "run_times": {"relaxation_and_ground_state": ["The learned potential PET-MAD, first guess at the structure, which DFT may not use (12 atoms): 11 s on 4 vCPUs (Intel Xeon).", "r²SCAN+rVV10 single point, 2 runs (12 atoms, 3×3×3 k-mesh): 7 s and 13 s (spin-polarised) on 4 vCPUs (Intel Xeon).", "r²SCAN+rVV10 relaxation (12 atoms, 3×3×3 k-mesh, 6 steps): 15 s on 4 vCPUs (Intel Xeon).", "r²SCAN+rVV10 relaxation (12 atoms, 98 k-points, 2 steps): 7 s on 16 vCPUs (Intel Xeon).", "r²SCAN+rVV10 single point with band energies (12 atoms, 3×3×3 k-mesh, bands at 36 k-points): 6 s on 16 vCPUs (Intel Xeon).", "r²SCAN+rVV10 single point with band energies, 2 runs (12 atoms, 3×3×3 k-mesh): 9 s (bands at 24 k-points) and 10 s (bands at 11 k-points) on 4 vCPUs.", "r²SCAN+rVV10+SOC single point with band energies, 2 runs (12 atoms, 3×3×3 k-mesh): 10 s (bands at 8 k-points) and 11 s (with a search for the band edges over many further k-points) on 16 vCPUs (Intel Xeon).", "Together these used 13 vCPU-minutes."]}}